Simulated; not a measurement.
{"formula": "IrPtAl2", "space_group": "Cmmm", "property": "relaxed structure and formation energy", "method": {"name": "r²SCAN", "program": "our DFT code", "known_error": "On alloys and other crystals with few anions or none in our tests, it missed measured formation enthalpies by 0.05 eV per atom and volumes by 1.5% on average. Its competing phases and elements may have used any of our builds. Put on one zero, their energies agreed within 0.13 meV per atom in nine of ten, but about one magnetic run in fifty ended in another state."}, "notes": ["A learned potential took the relaxation's first steps, and DFT finished it. No distortion of lower symmetry was looked for, except any that an order of spins or orbitals brings, so the crystal may be unstable against one.", "The values with spin–orbit coupling rest on a further run, with no atom moved. All the others leave it out. In our tests on six compounds, our DFT code and VASP differed by 0.01 eV per atom on average in the coupling's effect on the formation energy.", "The hull is built from a list of measured and predicted phases of these elements, in the same method. Most of those were relaxed by a learned potential and then loosely by DFT, which in a few left the potential's cell as it was.", "In our tests the cohesive energies of 22 transition metals missed by 0.4 eV per atom on average, and a compound carries its elements' errors in proportion.", "The states at the Fermi level are averaged over about 0.1 eV.", "The formation energy is relative to fcc Ir, fcc Pt and fcc Al.", "Our list of phases has no other structure of this formula, so none was compared."], "values": {"formation_energy_eV_per_atom": -1.005, "energy_above_hull_meV_per_atom": 68, "cohesive_energy_eV_per_atom": 6.0, "band_gap_eV": 0.0, "states_at_fermi_level_per_eV_per_atom": 0.21, "unenhanced_sommerfeld_coefficient_mJ_per_K2_per_mol_of_atoms": 0.5, "density_g_per_cm3": 13.15, "volume_Å3_per_atom": 13.93, "magnetic_order": "none", "formation_energy_with_spin_orbit_eV_per_atom": -0.975, "band_gap_with_spin_orbit_eV": 0.0, "states_at_fermi_level_with_spin_orbit_per_eV_per_atom": 0.22, "dimensions_of_bonding": 3, "is_polar": false, "nearest_neighbours_Å": {"Ir–Al": 2.64, "Pt–Al": 2.64}, "neighbours": {"Ir": "8 Al at 2.64 Å, 2 Pt at 2.86 Å and 2 Ir at 2.89 Å [cuboctahedron]", "Pt": "8 Al at 2.64 Å, 2 Ir at 2.86 Å and 2 Pt at 2.89 Å [cuboctahedron]", "Al": "4 Ir at 2.64 Å, 4 Pt at 2.64 Å and 4 Al (2 at 2.86 and 2 at 2.89 Å) [cuboctahedron]"}, "lowest_mixture_of_other_formulas": [{"formula": "IrAl", "space_group": "Pm-3m", "share_of_atoms": 0.5, "formation_energy_eV_per_atom": -1.037, "structure_is_from": "the Materials Project"}, {"formula": "PtAl", "space_group": "P2_13", "share_of_atoms": 0.5, "formation_energy_eV_per_atom": -1.11, "structure_is_from": "the Materials Project"}], "energy_above_that_mixture_meV_per_atom": 68}, "structure": {"cell": {"a": 5.715, "b": 6.739, "c": 2.893}, "sites": [["Ir", "2a", 0, 0, 0], ["Pt", "2b", 0.5, 0, 0], ["Al", "4f", 0.25, 0.25, 0.5]], "relaxed_in": "r²SCAN", "before_relaxation": {"source": "a calculated one from the Alexandria database", "space_group": "Cmmm", "cell": {"a": 5.751, "b": 6.766, "c": 2.928}, "sites": [["Ir", "2a", 0, 0, 0], ["Pt", "2b", 0.5, 0, 0], ["Al", "4f", 0.25, 0.25, 0.5]]}}, "notes_on_the_results": {"notes": ["No lower state came from starting with parallel spins."]}, "run_times": {"relaxation_and_ground_state": ["The learned potential PET-MAD, first guess at the structure, which DFT may not use (4 atoms): 10 s on 4 vCPUs (AMD EPYC).", "Our DFT code, r²SCAN single point, 4 runs (4 atoms): from 8 s (168 k-points, spin-polarised) to 12 s (576 k-points, spin-polarised, light settings) on 4 vCPUs (Intel Xeon), summing to 40 s.", "Our DFT code, r²SCAN relaxation (4 atoms, 686 k-points, 5 steps): 15 s on 4 vCPUs (Intel Xeon).", "Our DFT code, r²SCAN relaxation (4 atoms, 3,744 k-points, 7 steps): 16 s on 16 vCPUs (Intel Xeon).", "Our DFT code, r²SCAN single point with band energies (4 atoms, 784 k-points, bands at 602 k-points): 17 s on 4 vCPUs (Intel Xeon).", "Our DFT code, r²SCAN single point with density of states (4 atoms, 2,662 k-points): 28 s on 4 vCPUs (Intel Xeon).", "Our DFT code, r²SCAN+SOC single point with density of states (4 atoms, 2,662 k-points): 22 s on 16 vCPUs (Intel Xeon).", "Together these used 17 vCPU-minutes."]}}